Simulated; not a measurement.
{"formula": "Li3AuO3", "space_group": "P4_2/mnm", "property": "phonon spectrum", "method": {"name": "harmonic phonons by finite displacements in r²SCAN", "program": "The DFT code for the forces and phonopy 4.13 for the interpolation, with our own scripts for the force constants and sums", "known_error": "In our tests of r²SCAN on insulators without moments, the highest optical frequency at Γ, without any longitudinal shift, was typically 1.3% from the measured one (91 crystals) and the entropy at 298 K 1.2% (62), with nine in ten within about 6 and 4%, but one soft polar mode was 30% too low."}, "notes": ["The force constants are from frozen waves at 6 distinct wavevectors, on a superlattice that is at least 7 Å across.", "The LO–TO splitting is from Born charges and ε∞ found by perturbation theory with r²SCAN.", "The optical frequencies at Γ are without the shift of the longitudinal modes.", "On a superlattice under 10 Å across the displacements may be off by 5% or more, since it has few of the long waves on which they rest.", "The sums over the modes are given whether or not the crystal survives to each temperature, and leave out anharmonicity and thermal expansion.", "An instability between the calculated wavevectors could be missed, as could a weak one to a uniform strain.", "The Debye temperature is that of a Debye spectrum with the same mean frequency, and can lie far from the usual one, which rests on the sound waves.", "The dispersion's lines are in the reciprocal axes of the conventional cell, and run from Γ up to the wave that doubles the primitive cell. A point with * is interpolated, which is least sure for the lowest branches, and can make a real mode imaginary. At ζ = 0 the longitudinal modes have their shift for that direction. On a superlattice under 10 Å across, a low mode with * can be off by half or more, as one was in our test of HfVGe.", "The values leave out spin–orbit coupling.", "The remaining notes are on the crystal's structure and ground state.", "In our tests on compounds of Rh, Ir, Pd, Pt or Au with oxygen or a halogen, the gap in r²SCAN was typically 30 to 50% narrower than HSE06's, which may itself be too wide."], "values": {"has_imaginary_modes": false, "highest_frequency_cm-1": 686, "optical_frequencies_at_gamma_cm-1": [73, 78, 83, 83, 88, 88, 105, 135, 138, 138, 139, 172, 176, 179, 179, 184, 192, 208, 208, 215, 218, 234, 234, 253, 267, 285, 296, 296, 299, 299, 339, 341, 347, 350, 365, 365, 379, 415, 423, 432, 436, 436, 442, 442, 487, 487, 489, 489, 496, 512, 520, 522, 522, 526, 529, 529, 533, 534, 539, 539, 545, 550, 572, 577, 580, 580, 584, 585, 585, 587, 594, 594, 597, 601, 601, 607, 614, 614, 634, 634, 651], "highest_longitudinal_frequency_at_gamma_cm-1": 686, "frequencies_at_zone_boundary_cm-1": {"X": [46, 46, 52, 52, 73, 73, 92, 92, 94, 94, 137, 137, 141, 141, 161, 161, 184, 184, 184, 184, 233, 233, 234, 234, 246, 246, 254, 254, 285, 285, 319, 319, 321, 321, 337, 337, 355, 355, 377, 377, 418, 418, 432, 432, 449, 449, 469, 469, 487, 487, 496, 496, 515, 515, 522, 522, 530, 530, 536, 536, 539, 539, 542, 542, 568, 568, 572, 572, 581, 581, 588, 588, 590, 590, 591, 591, 602, 602, 619, 619, 642, 642, 672, 672], "M": [54, 54, 63, 63, 70, 70, 76, 76, 91, 91, 139, 139, 160, 160, 161, 161, 173, 173, 174, 174, 235, 235, 249, 249, 249, 249, 274, 274, 297, 297, 301, 301, 319, 319, 338, 338, 359, 359, 381, 381, 417, 417, 437, 437, 455, 455, 467, 467, 484, 484, 498, 498, 520, 520, 526, 526, 530, 530, 534, 534, 538, 538, 539, 539, 560, 560, 578, 578, 583, 583, 584, 584, 584, 584, 594, 594, 600, 600, 602, 602, 665, 665, 670, 670], "R": [61, 61, 73, 73, 89, 89, 93, 93, 99, 99, 158, 158, 188, 188, 195, 195, 244, 244, 246, 246, 280, 280, 284, 284, 296, 296, 312, 312, 343, 343, 344, 344, 369, 369, 377, 377, 398, 398, 406, 406, 412, 412, 417, 417, 450, 450, 459, 459, 491, 491, 499, 499, 509, 509, 511, 511, 516, 516, 521, 521, 523, 523, 529, 529, 543, 543, 545, 545, 568, 568, 574, 574, 576, 576, 584, 584, 600, 600, 600, 600, 610, 610, 631, 631], "A": [62, 62, 75, 75, 81, 81, 100, 100, 109, 109, 163, 163, 191, 191, 207, 207, 231, 231, 251, 251, 276, 276, 299, 299, 312, 312, 317, 317, 327, 327, 329, 329, 364, 364, 365, 365, 399, 399, 414, 414, 418, 418, 424, 424, 452, 452, 453, 453, 491, 491, 500, 500, 508, 508, 508, 508, 515, 515, 522, 522, 524, 524, 530, 530, 544, 544, 548, 548, 567, 567, 571, 571, 580, 580, 585, 585, 585, 585, 608, 608, 612, 612, 633, 633], "Z": [64, 64, 76, 76, 79, 79, 86, 86, 98, 98, 154, 154, 178, 178, 203, 203, 226, 226, 260, 260, 276, 276, 282, 282, 290, 290, 296, 296, 363, 363, 369, 369, 369, 369, 378, 378, 396, 396, 398, 398, 404, 404, 408, 408, 457, 457, 459, 459, 490, 490, 497, 497, 511, 511, 513, 513, 517, 517, 518, 518, 524, 524, 529, 529, 539, 539, 546, 546, 567, 567, 571, 571, 580, 580, 595, 595, 599, 599, 601, 601, 604, 604, 629, 629]}, "dispersion_cm-1": {"(ζ, 0, 0)": {"ζ = 0": [0, 0, 0, 73, 78, 83, 83, 88, 90, 105, 135, 138, 139, 162, 172, 176, 179, 179, 184, 192, 208, 215, 218, 234, 234, 250, 253, 267, 285, 296, 299, 299, 299, 339, 341, 347, 350, 365, 375, 379, 415, 423, 432, 435, 435, 442, 447, 487, 489, 489, 489, 496, 512, 520, 522, 525, 526, 529, 533, 534, 539, 539, 545, 550, 558, 572, 577, 580, 584, 585, 585, 587, 594, 594, 597, 601, 601, 607, 614, 614, 634, 634, 651, 686], "ζ = 1/4*": [22, 27, 41, 67, 72, 86, 86, 87, 89, 102, 135, 138, 147, 151, 158, 170, 170, 178, 197, 198, 211, 222, 228, 234, 242, 245, 258, 260, 283, 294, 305, 306, 309, 336, 338, 346, 349, 365, 368, 381, 416, 420, 429, 436, 445, 445, 455, 480, 487, 492, 492, 495, 513, 517, 520, 526, 527, 532, 533, 535, 538, 540, 544, 547, 559, 569, 578, 579, 583, 583, 586, 586, 588, 592, 593, 599, 600, 606, 613, 618, 639, 641, 657, 682], "ζ = 1/2": [46, 46, 52, 52, 73, 73, 92, 92, 94, 94, 137, 137, 141, 141, 161, 161, 184, 184, 184, 184, 233, 233, 234, 234, 246, 246, 254, 254, 285, 285, 319, 319, 321, 321, 337, 337, 355, 355, 377, 377, 418, 418, 432, 432, 449, 449, 469, 469, 487, 487, 496, 496, 515, 515, 522, 522, 530, 530, 536, 536, 539, 539, 542, 542, 568, 568, 572, 572, 581, 581, 588, 588, 590, 590, 591, 591, 602, 602, 619, 619, 642, 642, 672, 672]}, "(ζ, ζ, 0)": {"ζ = 0": [0, 0, 0, 73, 78, 83, 83, 88, 90, 105, 135, 138, 139, 162, 172, 176, 179, 179, 184, 192, 208, 215, 218, 234, 234, 250, 253, 267, 285, 296, 299, 299, 299, 339, 341, 347, 350, 365, 375, 379, 415, 423, 432, 435, 435, 442, 447, 487, 489, 489, 489, 496, 512, 520, 522, 525, 526, 529, 533, 534, 539, 539, 545, 550, 558, 572, 577, 580, 584, 585, 585, 587, 594, 594, 597, 601, 601, 607, 614, 614, 634, 634, 651, 686], "ζ = 1/4*": [30, 31, 60, 68, 71, 76, 77, 91, 92, 96, 140, 141, 149, 150, 152, 165, 173, 177, 191, 193, 216, 228, 233, 234, 250, 254, 259, 267, 281, 298, 300, 303, 324, 330, 335, 343, 350, 365, 370, 384, 414, 419, 431, 440, 446, 450, 457, 477, 486, 489, 494, 497, 515, 516, 520, 523, 526, 532, 535, 538, 539, 540, 543, 546, 561, 563, 576, 579, 582, 584, 585, 589, 589, 590, 594, 596, 599, 604, 608, 611, 646, 652, 660, 681], "ζ = 1/2": [54, 54, 63, 63, 70, 70, 76, 76, 91, 91, 139, 139, 160, 160, 161, 161, 173, 173, 174, 174, 235, 235, 249, 249, 249, 249, 274, 274, 297, 297, 301, 301, 319, 319, 338, 338, 359, 359, 381, 381, 417, 417, 437, 437, 455, 455, 467, 467, 484, 484, 498, 498, 520, 520, 526, 526, 530, 530, 534, 534, 538, 538, 539, 539, 560, 560, 578, 578, 583, 583, 584, 584, 584, 584, 594, 594, 600, 600, 602, 602, 665, 665, 670, 670]}, "(0, 0, ζ)": {"ζ = 0": [0, 0, 0, 73, 78, 83, 83, 88, 88, 105, 135, 138, 138, 139, 172, 176, 179, 179, 184, 193, 208, 208, 215, 218, 234, 234, 255, 267, 285, 296, 296, 299, 299, 339, 341, 347, 350, 365, 365, 379, 415, 423, 432, 435, 435, 442, 442, 487, 487, 489, 489, 496, 512, 520, 522, 522, 526, 529, 529, 533, 534, 539, 539, 550, 567, 572, 577, 580, 580, 585, 585, 587, 594, 594, 597, 601, 601, 607, 614, 614, 634, 634, 651, 669], "ζ = 1/4*": [48, 48, 73, 77, 77, 77, 84, 84, 96, 96, 141, 149, 164, 164, 172, 172, 187, 202, 215, 222, 258, 258, 268, 283, 291, 291, 295, 304, 304, 315, 320, 325, 340, 340, 341, 352, 364, 364, 371, 376, 406, 430, 430, 430, 438, 445, 445, 482, 488, 488, 494, 495, 511, 514, 518, 518, 520, 524, 524, 524, 532, 533, 533, 542, 556, 556, 559, 561, 570, 572, 573, 573, 588, 588, 592, 594, 600, 600, 617, 617, 627, 631, 637, 652], "ζ = 1/2": [64, 64, 76, 76, 79, 79, 86, 86, 98, 98, 154, 154, 178, 178, 203, 203, 226, 226, 260, 260, 276, 276, 282, 282, 290, 290, 296, 296, 363, 363, 369, 369, 369, 369, 378, 378, 396, 396, 398, 398, 404, 404, 408, 408, 457, 457, 459, 459, 490, 490, 497, 497, 511, 511, 513, 513, 517, 517, 518, 518, 524, 524, 529, 529, 539, 539, 546, 546, 567, 567, 571, 571, 580, 580, 595, 595, 599, 599, 601, 601, 604, 604, 629, 629]}}, "density_of_states": {"bin_width_cm-1": 40, "percent_of_modes": [0, 5, 6, 3, 5, 4, 4, 7, 7, 5, 5, 4, 10, 12, 14, 5, 2, 0]}, "mean_frequency_cm-1": 388, "mean_frequency_by_element_cm-1": {"Li": 422, "Au": 144, "O": 436}, "debye_temperature_of_the_mean_frequency_K": 745, "widest_gap_cm-1": 26, "branch_groups": [{"branches": 10, "range_cm-1": [0, 109], "kinetic_energy_percent": {"Au": 82, "O": 12}}, {"branches": 42, "range_cm-1": [135, 500], "kinetic_energy_percent": {"Li": 50, "O": 43}}, {"branches": 32, "range_cm-1": [508, 686], "kinetic_energy_percent": {"O": 53, "Li": 45}}], "zero_point_energy_meV_per_atom": 72.2, "vibrational_free_energy_meV_per_atom": {"50 K": 72, "100 K": 71, "200 K": 63, "298 K": 48, "600 K": -31, "1000 K": -191}, "vibrational_entropy_J_per_K_mol_atoms": {"50 K": 1.4, "100 K": 4.3, "200 K": 11.0, "298 K": 17.4, "600 K": 32.0, "1000 K": 44.1}, "isochoric_heat_capacity_J_per_K_mol_atoms": {"50 K": 2.6, "100 K": 6.2, "200 K": 13.7, "298 K": 18.3, "600 K": 22.9, "1000 K": 24.2}, "isochoric_specific_heat_at_298_K_J_per_g_K": 0.482, "mean_on_site_force_constant_N_per_m": {"Li": 82, "Au": 458, "O": 200}, "rms_displacement_along_one_axis_at_298_K_Å": {"Li": 0.125, "Au": 0.077, "O": 0.09}, "rms_displacement_along_one_axis_at_0_K_Å": {"Li": 0.085, "Au": 0.031, "O": 0.056}, "rms_displacement_by_axis_at_298_K_Å": {"Li": {"c": 0.103, "perpendicular to c": 0.134}, "Au": {"c": 0.082, "perpendicular to c": 0.075}, "O": {"c": 0.095, "perpendicular to c": 0.088}}}, "structure": {"cell": {"a": 9.11, "c": 3.56}, "sites": [["Li", "4f", 0.1674, 0.1674, 0], ["Li", "8i", 0.1411, 0.5917, 0], ["Au", "4f", 0.3819, 0.3819, 0], ["O", "4g", 0.3931, 0.6069, 0], ["O", "8i", 0.1636, 0.381, 0]], "relaxed_in": "r²SCAN", "starting_structure": "a measured one from the Crystallography Open Database"}, "ground_state": {"method": "r²SCAN", "program": "dft", "energy_above_hull_meV_per_atom": 0, "magnetic_order": "none"}, "notes_on_the_results": {"notes": ["The zone's boundary is listed only where a wave doubles the cell. The softest mode there has 75% of its kinetic energy on Au and 18% on O, and moves the atoms mostly along c."]}, "run_times": {"this_property": ["r²SCAN single point (28 atoms, 96 k-points): 19 s on 4 vCPUs (AMD EPYC).", "r²SCAN single point, 61 runs: from 12 s (28 atoms, 96 k-points) to 56 s (56 atoms, 48 k-points) on 16 vCPUs (AMD EPYC), summing to 35 min.", "r²SCAN DFPT permittivity and Born charges with their ground state (28 atoms, 72 k-points, further k-points of its own for the field's response): 16 s on 16 vCPUs (AMD EPYC).", "phonopy, phonon spectrum and thermal properties from given force constants (28 atoms): 5 s on 4 vCPUs (AMD EPYC).", "phonopy, phonon density of states from given force constants (28 atoms): 2 s on 4 vCPUs (AMD EPYC).", "phonopy, phonon dispersion from given force constants (28 atoms): 2 s on 4 vCPUs (AMD EPYC).", "Together these used 9.4 vCPU-hours."]}}